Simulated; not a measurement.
{"formula": "Ti6MnGa2", "space_group": "P-62m", "property": "electric field gradients and quadrupole couplings", "method": {"name": "r²SCAN", "program": "dft", "known_error": "In our tests on 74 crystals, none a known magnet or with a U, 83 quadrupole couplings lay typically 10% from the measured ones, but small ones can be far off, and in four salts with nearly degenerate d orbitals Fe's Mössbauer splittings were mostly 1.6 to 3 times too large."}, "notes": ["The gradients are for atoms at rest. Vzz is the tensor's principal value of largest size. A coupling is the size of eQVzz/h, for the isotope's tabulated quadrupole moment Q (Stone, IAEA, INDC(NDS)-0833, 2021). A site's number counts its element's sites in the structure's order.", "The remaining notes are on the crystal's structure and ground state.", "r²SCAN can give a metal moments that are too large, or that the real one lacks, and can choose the wrong order."], "caution": "Some of these results are doubtful; see the notes after them.", "structure": {"cell": {"a": 7.347, "c": 3.118}, "sites": [["Ti", "3f", 0.3821, 0, 0], ["Ti", "3g", 0.7389, 0, 0.5], ["Mn", "1a", 0, 0, 0], ["Ga", "2d", "1/3", "2/3", 0.5]], "relaxed_in": "r²SCAN", "starting_structure": "a calculated one from the Alexandria database"}, "values": {"sites": {"Ti1": {"Vzz_1e21_V_per_m2": 3.31, "asymmetry": 0.58, "isotope": "49Ti", "quadrupole_coupling_size_MHz": 19.8, "highest_NQR_line_MHz": 4.09}, "Ti2": {"Vzz_1e21_V_per_m2": -1.33, "asymmetry": 0.13, "isotope": "49Ti", "quadrupole_coupling_size_MHz": 7.97, "highest_NQR_line_MHz": 1.7}, "Mn": {"Vzz_1e21_V_per_m2": 7.21, "asymmetry": 0.07, "isotope": "55Mn", "quadrupole_coupling_size_MHz": 57.5, "highest_NQR_line_MHz": 17.2}, "Ga": {"Vzz_1e21_V_per_m2": 10.2, "asymmetry": 0.05, "Vzz_axis": "along c", "isotope": "69Ga", "quadrupole_coupling_size_MHz": 42.2, "highest_NQR_line_MHz": 21.1}}}, "ground_state": {"method": "r²SCAN", "program": "dft", "energy_above_hull_meV_per_atom": 47, "magnetic_order": "antiferromagnetic"}, "notes_on_the_results": {"notes": ["By Löwdin's projections, Ga's p orbital along the axis of Vzz holds 0.77 electrons, and the two across it 1.03 each on average. These counts move charge from anions to cations, so they compare only between sites with like neighbours, and to about 0.03 electron. In our tests such counts followed large changes of a gradient, but not always those of about 10%.", "At Ti1, Ti2 and Mn, a coarser mesh of k-points may change the gradient by up to a quarter, or by 0.04 × 10²¹ V/m² where it is small.", "The gradients are those of the magnetic state, whose order, uneven filling of the orbitals or slight distortion can give a site a gradient or an asymmetry that the structure's symmetry forbids. Where it makes a site's atoms differ, the largest is given. Vzz runs from +2.94 to +3.31 at Ti1. An NQR line leaves out the hyperfine field of that order, which would split it.", "The remaining notes are on the crystal's structure and ground state.", "In its magnetic order, a distortion shifts atoms by up to 0.01 Å, which is averaged out in the structure that is given."]}, "run_times": {"this_property": ["r²SCAN single point with electric field gradients, 2 runs (18 atoms, spin-polarised): 77 s (300 k-points) and 2.3 min (720 k-points) on 16 vCPUs (AMD EPYC).", "r²SCAN single point (18 atoms, 300 k-points, spin-polarised): 1.8 min on 16 vCPUs (AMD EPYC).", "Together these used 86 vCPU-minutes."]}}